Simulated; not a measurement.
{"formula": "Y3Pd2CuAl3", "space_group": "P-62m", "property": "optical response and colour of a metal", "method": {"name": "r²SCAN", "program": "dft", "known_error": "In our tests on 21 metals, its reflectance near 633 nm missed the measured one by 4 percentage points in the median, but by 19 to 28 in copper, TiN and AuAl₂, and in an earlier test by 38 in VN."}, "notes": ["The spectrum is that of independent particles, without local fields or spin–orbit coupling. The free electrons' damping isn't calculated, but taken as 0.1 eV. The transitions between bands are smeared by 0.1 eV, and their lifetimes, which would smooth peaks and dips, are left out.", "A reflectance is a flat surface's at normal incidence, and the colour is that of its mirror reflection in daylight. They and ε are means over polarisations. The film is free-standing and has that mean ε, and the sunlight is AM1.5G. The sphere is far smaller than the wavelength, and a value for a range is a mean over photon energy.", "The lowest plasmon is taken as the first energy at which ε₁ rises through zero with an ε₂ under 2, or under 5 if that zero is sharp. The strongest peak of energy loss can lie far higher. Over 8 eV ε₁ often grazes zero, so the plasmon can be many eV wide, and another zero could have counted. Its energy hasn't been tested against measurement."], "structure": {"cell": {"a": 7.095, "c": 4.024}, "sites": [["Y", "3f", 0.4121, 0, 0], ["Pd", "2d", "1/3", "2/3", 0.5], ["Cu", "1a", 0, 0, 0], ["Al", "3g", 0.77, 0, 0.5]], "relaxed_in": "r²SCAN", "starting_structure": "a calculated one from the Open Quantum Materials Database"}, "values": {"unscreened_plasma_energy_of_free_electrons_eV": 4.02, "least_unscreened_plasma_energy_over_polarisations_eV": 3.62, "polarisation_of_plasmon_and_onset": "along c", "lowest_plasmon_eV": 13.7, "interband_onset_eV": null, "reflectance_percent": {"450 nm": 50, "550 nm": 53, "633 nm": 54, "650 nm": 55}, "permittivity_at_633_nm": {"ε1": -2.5, "ε2": 18}, "interband_ε2": {"0.5 eV": 57, "0.75 eV": 39, "1 eV": 35, "1.25 eV": 26, "1.5 eV": 23, "2 eV": 17, "3 eV": 12, "5 eV": 7.4}, "plasmonic_quality_−ε1/ε2_at_633_nm": 0.15, "colour_CIELAB": {"L*": 78, "a*": 0, "b*": 2, "C*": 2}, "sunlight_absorbed_by_an_opaque_piece_percent": 41, "daylight_through_a_10_nm_film_percent": 26, "width_of_hyperbolic_range_eV": 0.0, "absorption_of_a_small_sphere_in_water_um2_per_um3": {"400 to 700 nm": 17, "700 to 1350 nm": 5.7}, "mean_interband_ε2_from_800_to_2500_nm": 32}, "ground_state": {"method": "r²SCAN", "program": "dft", "energy_above_hull_meV_per_atom": 0, "magnetic_order": "none"}, "notes_on_the_results": {"notes": ["The free electrons' plasma energy is 4.02 eV (3.6 across c and 4.7 along c). The plasmon is given for light polarised along c, where the crystal conducts best. That polarisation's ε₁ first rises through zero at 1.05 eV, but with an ε₂ of 25 that is too damped to count as a plasmon. The lowest zero that is sharp, or has little loss, is the plasmon at 13.70 eV.", "For light polarised along c, the ε₂ of the transitions between bands is already over 1 at 0.3 eV, the lowest energy that is looked at, so no onset is given. A clear window, in which it stays under 1 just above the plasmon, is looked for only where the plasmon lies under 5 eV.", "At 633 nm, depending on the polarisation, it reflects 52% across c and 59% along c, a contrast of 7 points.", "The absorption of a small sphere of it in water has no strong, clear peak between 0.5 and 5 eV, but rises to 69 μm² per μm³ by 5 eV. The sphere's plasmon needs ε₁ near −3.5 and a small ε₂.", "From 2.63 eV to 3.18 eV, ε₁ is negative for one polarisation and positive for another, and that is the widest of several such stretches. But to count as hyperbolic it has to be larger in size than ε₂ in both, and no such range is 0.05 eV wide. Within that stretch it comes nearest at 2.80 eV, where ε is −4.2 + 15i across c and 2.1 + 11i along c."]}, "run_times": {"this_property": ["r²SCAN single point with independent-particle optics (9 atoms, 396 k-points, 126 bands, k·p interpolation between the k-points): 88 s on 4 vCPUs (AMD EPYC)."]}}